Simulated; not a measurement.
{"formula": "Mg3Ag4Ge", "space_group": "I4/mmm", "property": "Bader charges", "method": {"name": "r²SCAN, with Bader's analysis of the density", "program": "our DFT code", "known_error": "In our tests on over 100 crystals, our DFT code's and VASP's mean charges of an element differed by 0.01 e in the median, and by about 0.3 e at most, in perchlorates, where our DFT code's match a calculation with all the electrons."}, "notes": ["A Bader charge is not an oxidation state: in a salt it's usually smaller, and in an alloy it also counts how the atoms share the space.", "Our own script averages the atoms' charges, and gives any maximum of the density on a bond between two like atoms of a non-metal or metalloid to those atoms.", "Electrons between the atoms, as in an electride, count as an atom's unless the density has a maximum there."], "values": {"mean_charges_e": {"Mg": 1.57, "Ag": -1.05, "Ge": -0.5}, "mean_basin_volumes_Å3": {"Mg": 6.2, "Ag": 25.5, "Ge": 21.4}}, "structure": {"cell": {"a": 4.426, "c": 14.512}, "sites": [["Mg", "2a", 0, 0, 0], ["Mg", "4e", 0, 0, 0.2498], ["Ag", "8g", 0, 0.5, 0.1252], ["Ge", "2b", 0, 0, 0.5]], "relaxed_in": "r²SCAN", "starting_structure": "a calculated one from the Alexandria database"}, "ground_state": {"method": "r²SCAN", "program": "our DFT code", "energy_above_hull_meV_per_atom": 101, "magnetic_order": "none"}, "run_times": {"this_property": ["Our DFT code, r²SCAN single point with Bader charges (8 atoms, 800 k-points): 21 s on 4 vCPUs (AMD EPYC)."]}}